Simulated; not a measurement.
{"formula": "Sr2SnO4", "space_group": "P4_2/ncm", "property": "core-level shift in X-ray photoemission", "of": {"line": "Sr 3d", "reference": "strontium, in space group 225"}, "method": {"name": "r²SCAN without spin–orbit coupling, with a core electron taken out of one atom in a supercell of 112 atoms, and the valence electrons relaxed (ΔSCF). Our own script subtracts the reference crystal's result", "program": "VASP 6.6.1, with our DFT code and pydefect 0.10.1 for a charged supercell's images", "known_error": "In our tests on 16 lines of oxides with a gap, 11 shifts were 0.4 to 1.5 eV above the measured ones, by 1.1 on average, and the others, which were Ti's and those of the narrow-gap Bi₂O₂Se, were up to 0.8 below them."}, "notes": ["The hole leaves the supercell charged. The screening part includes a correction of +0.47 eV for its periodic images, with the electrons' permittivity of 3.6 that our DFT code gives in r²SCAN.", "Counted from the valence band's top, as the known error's measurements of such crystals are too, a shift tells as much of that top as of the atom's charge. Counted from the Fermi level, as most spectra are, the line would lie higher by up to that top's real distance from the conduction band. The top is r²SCAN's, whose error differs between kinds of state, so a small shift between two crystals with unlike tops may be the functional's.", "A positive shift is a higher binding energy than the reference's. The initial-state part is from the level's depth in the ground state, and the screening part is positive where the hole is screened less well than in the reference. Satellites, vibrations and surfaces are left out.", "The level's depth is from the crystal's own cell, and the screening part from two runs of the supercell with the same settings, with the hole and without. There the hole's atom is a species of its own, and the others may have softer PAW files.", "The reference was calculated at its measured structure.", "The remaining notes are on the crystal's structure and ground state.", "The gap in r²SCAN is typically 20 to 30% too narrow, by our tests."], "values": {"binding_energy_from_the_valence_band_top_eV": 131.24, "binding_energy_shift_eV": -2.96, "initial_state_part_eV": -4.7, "screening_part_eV": 1.74, "counted_from": "the valence band's top", "reference_counted_from": "the Fermi level"}, "structure": {"origin_choice": 2, "cell": {"a": 5.772, "c": 12.503}, "sites": [["Sr", "8i", 0.0116, 0.0116, 0.1468], ["Sn", "4c", 0, 0, 0.5], ["O", "4a", 0.75, 0.25, 0], ["O", "4e", 0.25, 0.25, 0.4753], ["O", "8i", 0.0364, 0.0364, 0.6628]], "relaxed_in": "r²SCAN", "starting_structure": "a calculated one from the Materials Project"}, "ground_state": {"method": "r²SCAN", "program": "our DFT code", "energy_above_hull_meV_per_atom": 0, "magnetic_order": "none"}, "run_times": {"this_property": ["Our DFT code, r²SCAN DFPT permittivity and Born charges with their ground state (28 atoms, 32 k-points, further k-points of its own for the field's response): 17 s on 16 vCPUs (AMD EPYC).", "pydefect, image-charge correction: 1 s on 4 vCPUs (Intel Xeon).", "Its runs, timed or not, include those on its reference."]}}